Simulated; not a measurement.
{"formula": "Zn4Se3S", "space_group": "R3m", "property": "point defect", "of": {"defect": "S on Zn's site", "site": ["Zn", "3a", 0, 0, 0]}, "method": {"name": "HSE06 supercell at one k-point, with the atoms held where r²SCAN left them after a search in PBEsol, and corrected for its size", "program": "VASP 6.6.1, with our DFT code for the band gap and the permittivities, and pydefect 0.10.1 for the correction", "known_error": "This sort of defect wasn't checked systematically, but donors' levels deeper than 0.1 eV were 0.3 eV from measured ones on average, and anion vacancies' 0.5 eV."}, "notes": ["The remaining notes are on the crystal's structure and ground state.", "The gap in r²SCAN is typically 20 to 30% too narrow, by our tests."], "caution": "Some of these results are doubtful; see the notes after them.", "values": {"host_band_gap_eV": 2.47, "stable_charges": [1, 0, -2], "transition_levels": [{"charges": "+1/0", "above_valence_band_eV": 0.31, "below_conduction_band_eV": 2.16}, {"charges": "0/-2", "above_valence_band_eV": 1.48, "below_conduction_band_eV": 1.0}]}, "structure": {"cell": {"a": 3.957, "c": 38.791}, "sites": [["Zn", "3a", 0, 0, 0], ["Zn", "3a", 0, 0, 0.2482], ["Zn", "3a", 0, 0, 0.4966], ["Zn", "3a", 0, 0, 0.7448], ["Se", "3a", 0, 0, 0.3114], ["Se", "3a", 0, 0, 0.5598], ["Se", "3a", 0, 0, 0.8081], ["S", "3a", 0, 0, 0.0602]], "relaxed_in": "r²SCAN", "starting_structure": "a calculated one from the Alexandria database"}, "ground_state": {"method": "r²SCAN", "program": "our DFT code", "energy_above_hull_meV_per_atom": 9, "magnetic_order": "none"}, "notes_on_the_results": {"notes": ["Charges from +4 to −2 were calculated, in a supercell of 56 atoms whose images lie 10.5 Å apart. There, at one mean-value k-point, away from Γ, VASP relaxed 25 defect structures with PBEsol, and then, with r²SCAN, the best at each charge that the defect held. A relaxation stops, often at its first step in the second functional, once it is predicted to gain under 4 meV more in the first or 8 meV in the second, and that gain is counted. One that runs out of steps may have up to 50 meV left. The size correction (after Kumagai and Oba) uses a static permittivity of 9.2 to 9.3 by axis. Of three sites it is on the one that is lowest at a charge of +4, by 0.36 and 0.44 eV in PBEsol. Its other charges were started only there, and on another site its levels may differ. Of the four sites that Zn has, only three were calculated.", "VASP then ran HSE06 on five of the defect's structures and on the perfect cell, with the atoms held. Those are the states that were stable in r²SCAN or might become so, and the hybrid hasn't tested any other charge. The valence-band top is the perfect cell's highest level, moved by r²SCAN's step from its k-point to the true top, and the gap of 2.5 eV is HSE06's by our DFT code.", "As the Fermi level rises through the gap, the defect's charge goes from +1 to 0, then −2. (+1/0) lies 0.31 eV above the valence-band top and 2.16 eV below the conduction-band bottom. (0/−2) lies 1.48 eV above the valence-band top and 1.00 eV below the conduction-band bottom. It takes more than one electron at once (negative U), and there the charge −1 lies 0.29 eV higher.", "Counting from the valence-band top, the study from r²SCAN's energies, in the same gap, has (+1/0) at 0.38 eV; (0/−2) at 1.43 eV.", "At a charge of +1, with one unpaired electron and 75% of the atoms' spin on one Se and one S, it has 1 S at 2.25 Å and 2 Se at 2.44 to 2.57 Å, where Zn had 1 S at 2.33 Å and 3 Se at 2.44 Å (of which 1 Se is now 2.98 Å away), and lies 0.5 Å off the site. At a charge of 0, it has 3 Se at 2.43 to 2.49 Å, where Zn had 1 S at 2.33 Å and 3 Se at 2.44 Å (of which 1 S is now 3.25 Å away), and lies 0.9 Å off the site. At a charge of −2, it has 1 S at 2.10 Å and 2 Zn at 2.35 Å, where Zn had 1 S at 2.33 Å and 3 Se at 2.44 Å (of which 3 Se are now 3.14 to 3.68 Å away), and lies 2.0 Å off the site, and one S atom has moved 1.3 Å away from the defect's site.", "At a charge of −2 it has moved so far that it is really an interstitial beside a vacancy. Only the nearest neighbours are listed, so longer bonds may be left out.", "HSE06 often makes so wide a gap too narrow, by a few tenths of an eV or, in the widest, by over 2 eV, so levels may lie further from one edge or both than is given, and one just inside the true gap may be missed."]}, "run_times": {"this_property": ["Our DFT code, r²SCAN single point (8 atoms, 64 k-points): 6 s on 4 vCPUs (Intel Xeon Platinum 8488C).", "Our DFT code, HSE06 single point (8 atoms, 64 k-points): 29 s on 16 vCPUs (AMD EPYC).", "Our DFT code, r²SCAN single point with band energies (8 atoms, 121 k-points, bands at 4 k-points): 11 s on 4 vCPUs (Intel Xeon Platinum 8488C).", "Our DFT code, r²SCAN DFPT Γ-point phonons, permittivity and Born charges with their ground state (8 atoms, 100 k-points, further k-points of its own for the field's response): 3.2 min on 4 vCPUs (AMD EPYC 7R32).", "pydefect, finite-size charge corrections, 28 runs: 2 to 3 s each on 4 vCPUs, summing to 75 s.", "Its runs, timed or not, include those on the perfect crystal, and the semilocal search for the defect's structures."]}}